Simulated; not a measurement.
{"formula": "Ag7ZnF12", "space_group": "R-3", "property": "surface energy and work function", "of": {"face": "(2 3 -5 2)", "termination": "F (out of Ag3ZnF4), with F at 1.60 Å, F at 1.80 Å, Ag2F2 at 1.97 Å, Ag3ZnF3 (out of Ag3ZnF4) at 2.15 Å and Ag2F2 at 2.34 Å beneath it as cut"}, "method": {"name": "r²SCAN on a slab", "program": "dft", "known_error": "In our r²SCAN tests on four faces of Fe and Ni, work functions were 0.25 to 1.0 eV too low, and Fe's mean surface energy matched measurement; other magnets' are untested."}, "notes": ["The slab was started in the crystal's magnetic order, and no other was tried at the face.", "The surface stress is rough: in our test on one face of a metal, it went from 0.8 to 1.9 N/m with the mesh and the thickness.", "The cut isn't flat, but goes round some atoms.", "The cut breaks 6.3 Ag–F (2.18 to 2.43 Å) and 2.1 Zn–F (2.03 Å) bonds per nm², besides 2.1 Ag–F (2.64 Å) contacts, for the two new faces together.", "The slab is bare and stoichiometric. A learned potential (PET-OMat) chose its cut and starting positions, from which r²SCAN relaxed it, with its middle held. A reconstruction may have been missed, and no other thickness was tried.", "The remaining notes are on the crystal's structure and ground state.", "Without a U, r²SCAN can turn an insulating oxide or halide with moments into a metal.", "r²SCAN can give a metal moments that are too large, or that the real one lacks, and can choose the wrong order."], "caution": "Some of these results are doubtful; see the notes after them.", "structure": {"cell": {"a": 15.496, "c": 5.872}, "sites": [["Ag", "3a", 0, 0, 0], ["Ag", "18f", 0.0764, 0.246, 0.5065], ["Zn", "3b", 0, 0, 0.5], ["F", "18f", 0.0463, 0.603, 0.0212], ["F", "18f", 0.0461, 0.9235, 0.6989]], "relaxed_in": "r²SCAN", "starting_structure": "a calculated one from the Alexandria database", "slab": {"atoms": 100, "thickness_A": 10.6, "surface_cell": {"a": 11.89, "b": 16.57, "gamma": 76.5}}}, "values": {"surface_energy_J_per_m2": 0.27, "work_function_eV": 6.38, "tensile_surface_stress_averaged_over_directions_N_per_m": 0.1, "outer_atoms_move_out_from_slab_middle_A": {"F": -1.55}}, "ground_state": {"method": "r²SCAN", "program": "dft", "energy_above_hull_meV_per_atom": 94, "magnetic_order": "ferromagnetic"}, "notes_on_the_results": {"notes": ["Relaxing moves F atoms by up to 2.4 Å, so the values are of a face that has rearranged, and may no longer end as it was cut.", "The atoms of so soft a crystal can stay where the learned potential left them, with forces under the limit, so the outer atoms' moves are unsure.", "Another cut of this face, which the learned potential puts about as low or lower, wasn't calculated to the end or failed a check.", "The remaining notes are on the crystal's structure and ground state.", "The ground state's Fermi level lies about 0.6 eV below a gap of about 1.4 eV, with 3 holes between them for every 20 atoms."]}, "run_times": {"this_property": ["The learned potential PET-OMat, first guess at the structure, which DFT may not use (20 atoms): 9 s on 4 vCPUs (AMD EPYC).", "The learned potential PET-OMat, screening and relaxations of candidate slabs, 4 runs: from 2.3 min (at most 96 atoms, 1 face) to 11 min (at most 96 atoms, 12 faces) on 16 vCPUs (AMD EPYC), summing to 21 min.", "r²SCAN relaxation in a fixed cell, 5 runs (spin-polarised, cell with vacuum): from 2.4 min (40 atoms, 28 k-points, 7 steps) to 31 min (100 atoms, 12 k-points, 29 steps) on 16 vCPUs (AMD EPYC), summing to 60 min.", "r²SCAN single point, 9 runs (spin-polarised): from 1.8 min (20 atoms, 468 k-points) to 9.2 min (100 atoms, 20 k-points, cell with vacuum) on 16 vCPUs (AMD EPYC), summing to 40 min.", "Together these used 32 vCPU-hours.", "These runs were for 5 cuts of its faces together."]}}